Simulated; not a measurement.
{"material": "P6₃/mcm Hf₅Si₃(0001) on R-3m Bi₃Se₄(0001)", "family": "joints between two conductors", "design": {"substrate": "Bi3Se4", "film": "Hf5Si3", "fit": 1}, "method": "One abrupt interface between two stoichiometric slabs in vacuum, at 0 K, with the film strained to the substrate. Indices are on the axes of each space group's standard setting. Each crystal was relaxed beforehand in r²SCAN+rVV10 in VASP. The learned potential PET-MAD ranked its faces and endings, and with D3 chose the arrangement, and but for magnetic metals and some other magnets set the film's thinning and inner displacements and each slab's far face, which DFT holds as they are. r²SCAN+rVV10 in our DFT code (PAW, 480 eV, dipole correction) relaxed up to 6 Å on each side of the interface, and the same atoms of each slab alone, for up to three pairs of endings. The values are those of the pair with the highest work of separation less the cost of its two cuts, which is the potential's less what the bare slabs gain in DFT.", "check_against_measurements": {"summary": "The works were compared with published values for 30 pairs. The 6 pairs of solid elements, whose values rest on estimated surface energies, were 0.27 J/m² off (root mean square), but the 24 of a metal on a carbide, nitride or boride, mostly measured as liquid drops and then raised by 28% (the median by which the solid metals' calculated surface energies exceed their liquids' measured surface tensions), were 1.3 J/m² too high on average, and their differences hardly beat predicting none (1.15 against 1.26 J/m²). The work functions of 41 faces, nearly all of elements, were 0.31 eV off, and 0.11 eV too low on average. Works between other compounds, and the distance, are unchecked. About a fifth of the library was added after this comparison: most of its magnets, ordered alloys and semimetals, every crystal of over 24 atoms, and those with Pr, Nd or a noble gas.", "properties": {"work of separation": {"bar": "missed, with an error in a change of 1.18 J/m², against a bar of 0.45 and 1.44 for predicting no change", "least_change_taken_as_resolved": "1.45 J/m²"}, "contact potential": {"bar": "missed, with an error in a change of 0.41 eV, against a bar of 0.30 and 0.82 for predicting no change", "least_change_taken_as_resolved": "0.45 eV"}}}, "warnings": ["Nothing tests how far the two crystals would react in time, or whether this interface could be grown. Other faces, endings or oxygen contents can give very different values."], "caution": "Some of these results are doubtful; see the notes after them.", "substrate": {"formula": "Bi3Se4", "space_group": "R-3m", "lattice_lengths_A": [4.327, 4.327, 37.874], "face": "(0001)", "cells_in_the_ending": 1, "outer_planes_before_relaxing": "Se, Bi at 1.4 Å", "on_the_relaxed_bare_face": "each element's outermost atom lies at a depth of 0.0 Å for Se and 1.4 Å for Bi", "bare_work_function_eV": 5.03}, "film": {"formula": "Hf5Si3", "space_group": "P6_3/mcm", "lattice_lengths_A": [7.846, 7.846, 5.456], "face": "(0001)", "cells_in_the_ending": 1, "outer_planes_before_relaxing": "Hf₂, Hf₃Si₃ at 1.4 Å, Hf₂ at 2.7 Å", "on_the_relaxed_bare_face": "each element's outermost atom lies at a depth of 0.0 Å for Hf and 1.3 Å for Si", "note": "The lattice lengths are the unstrained crystal's, and the bare levels the strained film's.", "bare_work_function_eV": 2.96}, "fit": "1 cell of Hf₅Si₃(0001) on 3 of Bi₃Se₄(0001), with [2-1-10] along [10-10], in 48.6 Å² and 61 atoms; the film is strained by −4.5% and −4.5% in the plane and +2.5% along its normal", "values": {"work_of_separation_J_per_m2": 3.28, "shortest_distance_across_A": 2.67, "contact_potential_eV": -2.07}, "standard_errors": {}, "definitions": {"work_of_separation_J_per_m2": "The energy to part the interface into two relaxed slabs, with the film still strained.", "shortest_distance_across_A": "The shortest distance between an atom of the substrate and one of the film.", "contact_potential_eV": "The film's work function less the substrate's, on the bare faces that join."}, "search": ["the learned potential PET-MAD, with D3's dispersion, relaxed 48 placings of 3 pairs of endings, and has a work of separation of 3.30 J/m² for this one", "Bi₃Se₄ ends, before relaxing and in one cell of its face, in Se, Bi at 1.4 Å", "Hf₅Si₃ ends, before relaxing and in one cell of its face, in Hf₂, Hf₃Si₃ at 1.4 Å, Hf₂ at 2.7 Å"], "other_endings": ["in the same DFT with Hf₅Si₃ ending in Hf, Hf₃Si₃ at 1.4 Å, Hf₂ at 2.7 Å (the cut goes through a plane of Hf₂, and leaves it partly filled, with Hf), which ranks 0.96 J/m² behind: contact potential −1.95 eV and work of separation 2.47 J/m², with a bare work function of 3.08 eV for Hf₅Si₃ and Hf–Se nearest across (its joined cell's furthest atom, of Se, moved 1.88 Å; less sure, for a rearranged joined cell, a rearranged bare slab and the start of a reaction or of mixing)"], "bonding": "shortest distance across 2.67 Å (Hf–Se, the film's atom first); contacts within 1.17 times their covalent radii and 0.7 Å of both atoms' shortest: Hf–Se 18.5 per nm² at 2.67–2.80 Å, Hf–Bi 8.2 per nm² at 3.19–3.36 Å", "structure": {"cell_A": [[0.0, 7.495, 0.0], [-6.491, -3.747, 0.0], [0.0, 0.0, 38.4]], "symbols": "Se Bi Se Bi Se Bi Se Se Bi Se Bi Se Bi Se Se Bi Se Bi Se Bi Se Hf Hf Hf Si Si Si Hf Hf Hf Hf Hf Si Si Si Hf Hf Hf Hf Hf Si Si Si Hf Hf Hf Hf Hf Si Si Si Hf Hf Hf Hf Hf Si Si Si Hf Hf", "substrate_atoms": 21, "positions_from_the_learned_potential_A": [[-2.17, 3.75, 6.64], [-4.33, 2.5, 8.03], [-2.16, 1.25, 10.02], [-4.33, -0.0, 11.65], [-4.33, 2.49, 13.13], [-1.39, 2.44, 15.76], [-4.07, -0.14, 18.08], [-4.33, 0.0, 6.64], [-6.49, -1.25, 8.03], [-4.33, -2.5, 10.02], [0.0, 0.0, 11.65], [-6.49, -1.26, 13.17], [-2.93, 5.08, 15.76], [-0.0, 0.32, 18.08], [-0.0, 0.0, 6.64], [-2.16, -1.25, 8.03], [-0.0, 5.0, 10.02], [-2.16, 3.75, 11.65], [-2.18, -1.24, 13.17], [-6.46, 1.29, 16.47], [-2.79, 3.39, 18.25], [-4.09, 0.86, 31.67], [-5.66, 3.58, 31.67], [-2.51, 3.58, 31.68], [-4.09, -1.87, 31.76], [-1.52, 1.19, 31.74], [-0.16, 4.94, 31.75], [-1.93, -1.08, 30.51], [-6.25, -1.08, 30.51], [-4.09, 4.54, 28.98], [-2.47, 1.73, 28.98], [-5.71, 1.73, 28.97], [-4.09, -0.29, 29.02], [-0.16, 0.4, 29.03], [-1.53, 4.14, 29.03], [-6.25, -1.08, 27.62], [-1.92, -1.08, 27.62], [-4.09, 0.8, 26.21], [-5.7, 3.6, 26.21], [-2.47, 3.6, 26.21], [-4.09, -1.88, 26.21], [-1.53, 1.19, 26.21], [-0.15, 4.94, 26.21], [-1.92, -1.08, 24.81], [-6.25, -1.08, 24.81], [-4.11, 4.53, 23.48], [-2.49, 1.72, 23.48], [-5.7, 1.74, 23.34], [-4.1, -0.31, 23.37], [-0.18, 0.4, 23.36], [-1.54, 4.14, 23.45], [-6.29, -1.06, 21.95], [-1.94, 6.37, 21.94], [-4.11, 0.8, 20.59], [-5.72, 3.58, 20.6], [-2.61, 3.53, 20.9], [-4.12, -1.87, 20.72], [-1.55, 1.16, 20.74], [-0.21, 4.9, 20.6], [-1.89, 6.0, 18.81], [-0.09, 2.89, 18.82]], "relaxed_positions_A": [[-2.17, 3.75, 6.64], [-4.33, 2.5, 8.03], [-2.16, 1.25, 10.02], [-4.33, 0.0, 11.65], [-4.34, 2.5, 13.13], [-1.46, 2.4, 15.73], [-4.08, -0.07, 18.05], [-4.33, 0.0, 6.64], [-6.49, -1.25, 8.03], [-4.33, -2.5, 10.02], [0.0, 0.0, 11.65], [-6.5, -1.26, 13.21], [-2.99, 5.06, 15.73], [0.04, 0.28, 18.05], [-0.0, 0.0, 6.64], [-2.16, -1.25, 8.03], [-0.0, 5.0, 10.02], [-2.16, 3.75, 11.65], [-2.18, -1.23, 13.21], [-6.5, 1.27, 16.4], [-2.8, 3.4, 18.27], [-4.08, 0.86, 31.68], [-5.65, 3.57, 31.68], [-2.51, 3.58, 31.69], [-4.08, -1.87, 31.78], [-1.52, 1.19, 31.76], [-0.15, 4.94, 31.77], [-1.93, -1.08, 30.52], [-6.24, -1.08, 30.53], [-4.08, 4.54, 28.99], [-2.47, 1.73, 28.99], [-5.71, 1.73, 28.99], [-4.09, -0.29, 29.04], [-0.16, 0.4, 29.05], [-1.52, 4.14, 29.04], [-6.25, -1.08, 27.63], [-1.92, -1.08, 27.63], [-4.08, 0.8, 26.22], [-5.7, 3.6, 26.22], [-2.47, 3.6, 26.22], [-4.08, -1.88, 26.22], [-1.53, 1.19, 26.22], [-0.15, 4.94, 26.22], [-1.92, -1.08, 24.82], [-6.25, -1.08, 24.82], [-4.11, 4.52, 23.52], [-2.49, 1.71, 23.52], [-5.7, 1.73, 23.36], [-4.1, -0.32, 23.35], [-0.18, 0.4, 23.35], [-1.55, 4.13, 23.5], [-6.31, -1.04, 21.93], [-1.91, 6.33, 21.94], [-4.12, 0.74, 20.62], [-5.77, 3.6, 20.62], [-2.62, 3.51, 20.93], [-4.14, -1.91, 20.77], [-1.58, 1.16, 20.78], [-0.2, 4.91, 20.53], [-1.91, 6.01, 18.76], [-0.1, 2.87, 18.77]], "largest_force_eV_per_A": 0.053}, "notes_on_the_results": {"warnings": ["The joined cell has rearranged, moving an atom of Se in Bi₃Se₄ by 1.8 Å, and another search could end elsewhere.", "The crystals have begun to react or mix, and the values include that. These atoms have lost at least half of their shortest bonds to their own crystal, and are bonded to the other: 3 Bi of Bi₃Se₄ (from Se to Hf).", "Alone, the slab of Bi₃Se₄ has rearranged, moving an atom of Bi by 2.9 Å. Its bare levels are that slab's, and the work is measured against it.", "In the joined cell, through much of the slab of Bi₃Se₄, some distances between neighbours have changed by about 0.7 Å beyond any strain, so it may no longer have the structure that is named."]}, "run_times": ["structure search with the learned potential PET-MAD and D3 (61 atoms): 220 s on 16 vCPUs (AMD EPYC).", "r²SCAN+rVV10 relaxation of a slab in our DFT code, 5 runs (21 to 61 atoms): 48 to 298 s each on 16 vCPUs (AMD EPYC, Intel Xeon).", "r²SCAN+rVV10 single point of a slab in our DFT code, 5 runs (21 to 61 atoms): 36 to 213 s each on 16 vCPUs (AMD EPYC)."]}